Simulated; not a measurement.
{"formula": "CoNi12Rh3", "space_group": "P4/mmm", "property": "relaxed structure and formation energy", "method": {"name": "r²SCAN", "program": "dft", "known_error": "On magnetic metals in our tests, it missed measured formation enthalpies by 0.08 eV per atom and volumes by 2% on average. Its competing phases and elements may have used any of our builds. Put on one zero, their energies agreed within 0.13 meV per atom in nine of ten, but about one magnetic run in fifty ended in another state."}, "notes": ["A learned potential took the relaxation's first steps, and DFT finished it. No distortion of lower symmetry was looked for, except any that an order of spins or orbitals brings, so the crystal may be unstable against one.", "The hull is built from a list of measured and predicted phases of these elements, in the same method. Most of those were relaxed by a learned potential and then loosely by DFT, which in a few left the potential's cell as it was.", "In our tests the cohesive energies of 22 transition metals missed by 0.4 eV per atom on average, and a compound carries its elements' errors in proportion.", "The states at the Fermi level are averaged over about 0.1 eV.", "A label such as Ni1 counts that element's sites, in the structure's order.", "The formation energy is relative to ferromagnetic fcc Co (lower in r²SCAN than its usual form), ferromagnetic fcc Ni and fcc Rh.", "Our list of phases has no other structure of this formula, so none was compared.", "r²SCAN puts the magnetic metals Cr, Fe and Co too low in energy beside many of their compounds, so one that has been made can seem unstable, most of all where that element is among its competing phases. In our tests, the formation energies of CoSb, Co₂P, Zr₂Co, HfCo₂, FeGe, FeSi and Cr₃Si lay about 0.1 to 0.2 eV per atom above measured ones, but those of Pt's alloys with Cr or Fe (CrPt₃, FePt, FePt₃ and Fe₃Pt) lay about as far below.", "The calculation leaves out spin–orbit coupling, which is strong on Rh, and can change or remove the moments, and with them the order and any gap.", "r²SCAN can give a metal moments that are too large, or that the real one lacks, and can choose the wrong order."], "structure": {"cell": {"a": 3.578, "c": 14.145}, "sites": [["Co", "1a", 0, 0, 0], ["Ni", "1c", 0.5, 0.5, 0], ["Ni", "1d", 0.5, 0.5, 0.5], ["Ni", "2h", 0.5, 0.5, 0.2464], ["Ni", "4i", 0, 0.5, 0.1181], ["Ni", "4i", 0, 0.5, 0.3727], ["Rh", "1b", 0, 0, 0.5], ["Rh", "2g", 0, 0, 0.2451]], "relaxed_in": "r²SCAN", "before_relaxation": {"source": "a calculated one from the Alexandria database", "space_group": "P4/mmm", "cell": {"a": 3.599, "c": 14.384}, "sites": [["Co", "1a", 0, 0, 0], ["Ni", "1c", 0.5, 0.5, 0], ["Ni", "1d", 0.5, 0.5, 0.5], ["Ni", "2h", 0.5, 0.5, 0.2456], ["Ni", "4i", 0, 0.5, 0.1186], ["Ni", "4i", 0, 0.5, 0.373], ["Rh", "1b", 0, 0, 0.5], ["Rh", "2g", 0, 0, 0.2465]]}}, "values": {"formation_energy_eV_per_atom": 0.012, "energy_above_hull_meV_per_atom": 17, "cohesive_energy_eV_per_atom": 4.79, "band_gap_eV": 0.0, "states_at_fermi_level_per_eV_per_atom": 1.04, "unenhanced_sommerfeld_coefficient_mJ_per_K2_per_mol_of_atoms": 2.46, "density_g_per_cm3": 9.83, "volume_Å3_per_atom": 11.32, "magnetic_order": "ferromagnetic", "kind_of_order_is_decided_in_this_method": true, "net_moment_μB_per_formula_unit": 14.59, "dimensions_of_bonding": 3, "is_polar": false, "nearest_neighbours_Å": {"Co–Ni": 2.45, "Ni–Ni": 2.45, "Ni–Rh": 2.53}, "neighbours": {"Co": "12 Ni (8 at 2.45 and 4 at 2.53 Å) [cuboctahedron]", "Ni1": "8 Ni at 2.45 Å and 4 Co at 2.53 Å [cuboctahedron]", "Ni2, Ni3 and Ni5": "4 Rh at 2.53 to 2.54 Å and 8 Ni at 2.53 to 2.55 Å [cuboctahedron]", "Ni4": "2 Co at 2.45 Å, 8 Ni (2 at 2.45, 4 at 2.53 and 2 at 2.55 Å) and 2 Rh at 2.54 Å [cuboctahedron]", "Rh1 and Rh2": "12 Ni at 2.53 to 2.54 Å [cuboctahedron]"}, "shortest_distances_of_other_pairs_Å": {"Co–Rh": 3.47, "Co–Co": 3.58, "Rh–Rh": 3.58}, "lowest_mixture_of_other_formulas": [{"formula": "Ni4Rh", "space_group": "I4/m", "share_of_atoms": 0.75, "formation_energy_eV_per_atom": -0.002, "structure_is_from": "Alexandria"}, {"formula": "CoNi8", "space_group": "I4/mmm", "share_of_atoms": 0.169, "formation_energy_eV_per_atom": -0.007, "structure_is_from": "Alexandria"}, {"formula": "Co7Rh6", "space_group": "R-3m", "share_of_atoms": 0.081, "formation_energy_eV_per_atom": -0.029, "structure_is_from": "our own calculations"}], "energy_above_that_mixture_meV_per_atom": 17}, "run_times": {"relaxation_and_ground_state": ["The learned potential PET-OMat, first guess at the structure, which DFT may not use (16 atoms): 7 s on 4 vCPUs (Intel Xeon).", "r²SCAN single point, 30 runs (16 atoms): from 18 s (50 k-points, spin-polarised) to 1.7 min (256 k-points, spin-polarised, light settings) on 4 vCPUs (Intel Xeon), summing to 25 min.", "r²SCAN single point, 23 runs (spin-polarised): from 41 s to 4.0 min (both of those: 32 atoms, 128 k-points, light settings) on 16 vCPUs, summing to 38 min.", "r²SCAN relaxation, 2 runs (16 atoms, 256 k-points, spin-polarised, 5 steps): 15 to 30 s each on 16 vCPUs.", "r²SCAN single point with band energies (16 atoms, 1,176 k-points, bands at 141 k-points, spin-polarised): 1.8 min on 16 vCPUs (Intel Xeon).", "Together these used 13 vCPU-hours."]}}